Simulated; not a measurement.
{"material": "amorphous Ta₀.₉Sc₀.₁O₂.₄ on GaN", "family": "amorphous insulators on GaN and silicon carbide", "design": {"channel": "GaN", "host": "Ta", "guest": "Sc", "share": 0.1, "nitrogen": 0}, "what": "one periodic stack of amorphous Ta₀.₉Sc₀.₁O₂.₄ and GaN(0001), with two interfaces", "formula": "Ga120Sc3Ta27H18N120O81", "method": "Quenched from the melt with the learned potential PET-MAD, and partly relaxed in r²SCAN with the channel's inner planes held. The barriers use this stack's line-up, HSE06 edges for the channel, and dielectric-dependent PBE0 edges for the vibrating glass. The channel is two mirrored halves, whose backs are capped with hydrogen and face each other across a gap.", "check_against_measurements": {"summary": "Barriers for holes were compared with 18 photoemission values from three groups, mostly of simple oxides on GaN. A change of insulator within one group's values was 0.63 eV off, against 1.03 eV for predicting no change, but among the metal oxides alone it was hardly better than predicting no change. Barriers for electrons failed the same check (1.6 eV off, no better than no change), and oxynitrides, the interface's own dipole and the other properties are unchecked.", "properties": {"barrier for holes": {"bar": "missed, with an error in a change of 0.63 eV, where 0.5 was allowed and predicting no change gives 1.03", "least_change_taken_as_resolved": "0.65 eV"}}, "failed": {"barrier for electrons": "an error in a change of 1.63 eV, against a bar of 0.50 and 1.60 for predicting no change"}}, "known_limit": "Against 12 measured cases on GaN and SiC, ten of this method's conduction edges were within about 0.8 eV, as often high as low. MgO's was about 3 eV too low, and that of an oxide of Al and Ti 1.5 eV too high. So a change in the barrier for electrons between insulators was no better than predicting none.", "caveats": ["By our own rule, a cell is partly crystallised if its cations' strongest Bragg peak is over half a perfect crystal's. Glassy ones have 0.15 to 0.4 of it, and some lie between.", "The hybrid's gaps of these glasses can miss those of real films by about 2 eV either way. Silica's is 9.9 eV against a measured 8.9 (Afanas'ev and Stesmans, 2000), and MgO's barriers on GaN are 2.3 eV for holes and 0.1 for electrons, against a measured 1.2 and 2.8 (Supardan and colleagues, 2019)."], "against_photoemission": "This very pair wasn't compared. In the check's Ta₂O₅ on GaN, the insulator's conduction edge over the channel's valence edge is 0.78 eV above one group's measured value, and the barrier for holes is 0.44 eV above one group's measured value. This design may miss by another amount.", "quench_ps": 13.8, "partly_crystallised": false, "strongest_bragg_peak_of_the_cations": 0.316, "barriers_ev": {"electrons": 1.615, "holes": 0.804}, "r2scan_gap_at_one_k_point_ev": 2.103, "largest_force_left_ev_angstrom": 0.071, "structure_from_learned_potential": {"lattice_angstrom": [[9.567, 5.524, 0.0], [-9.567, 5.524, 0.0], [0.0, 0.0, 47.119]], "sites_fractional": [["Ga", 0.9992, 0.4991, 0.5953], ["Ga", 0.1626, 0.8337, 0.5965], ["Ga", 0.9987, 0.9987, 0.5961], ["Ga", 0.1648, 0.3346, 0.593], ["Ga", 0.3307, 0.6669, 0.5938], ["Ga", 0.3309, 0.1711, 0.5961], ["Ga", 0.4951, 0.4947, 0.595], ["Ga", 0.6641, 0.8329, 0.5938], ["Ga", 0.4956, 0.9988, 0.5946], ["Ga", 0.6599, 0.3275, 0.5949], ["Ga", 0.8277, 0.6657, 0.5955], ["Ga", 0.8326, 0.1679, 0.5954], ["N", 0.1639, 0.6687, 0.5822], ["N", 0.3287, 0.0012, 0.5823], ["N", 0.1619, 0.1639, 0.5813], ["N", 0.3326, 0.5017, 0.5814], ["N", 0.4975, 0.8333, 0.5815], ["N", 0.4985, 0.3319, 0.5804], ["N", 0.6623, 0.6648, 0.5812], ["N", 0.8332, 0.0008, 0.5827], ["N", 0.6641, 0.1632, 0.5819], ["N", 0.8294, 0.4978, 0.5834], ["N", 0.9965, 0.8316, 0.5823], ["N", 0.9967, 0.3336, 0.5805], ["Ga", 0.166, 0.6672, 0.5405], ["Ga", 0.3323, 0.0005, 0.5407], ["Ga", 0.1664, 0.1658, 0.5402], ["Ga", 0.3338, 0.5001, 0.54], ["Ga", 0.4998, 0.8334, 0.54], ["Ga", 0.4994, 0.3329, 0.5399], ["Ga", 0.6661, 0.666, 0.5402], ["Ga", 0.8342, 0.0007, 0.5406], ["Ga", 0.6665, 0.1663, 0.5403], ["Ga", 0.8326, 0.4997, 0.5409], ["Ga", 0.9999, 0.8334, 0.5407], ["Ga", 0.9993, 0.3333, 0.5398], ["N", 0.0, 0.5, 0.5268], ["N", 0.1667, 0.8333, 0.5268], ["N", 0.0, 0.0, 0.5268], ["N", 0.1667, 0.3333, 0.5268], ["N", 0.3333, 0.6667, 0.5268], ["N", 0.3333, 0.1667, 0.5268], ["N", 0.5, 0.5, 0.5268], ["N", 0.6667, 0.8333, 0.5268], ["N", 0.5, 0.0, 0.5268], ["N", 0.6667, 0.3333, 0.5268], ["N", 0.8333, 0.6667, 0.5268], ["N", 0.8333, 0.1667, 0.5268], ["Ga", 0.0, 0.5, 0.4852], ["Ga", 0.1667, 0.8333, 0.4852], ["Ga", 0.0, 0.0, 0.4852], ["Ga", 0.1667, 0.3333, 0.4852], ["Ga", 0.3333, 0.6667, 0.4852], ["Ga", 0.3333, 0.1667, 0.4852], ["Ga", 0.5, 0.5, 0.4852], ["Ga", 0.6667, 0.8333, 0.4852], ["Ga", 0.5, 0.0, 0.4852], ["Ga", 0.6667, 0.3333, 0.4852], ["Ga", 0.8333, 0.6667, 0.4852], ["Ga", 0.8333, 0.1667, 0.4852], ["N", 0.1667, 0.6667, 0.4716], ["N", 0.3333, 1.0, 0.4716], ["N", 0.1667, 0.1667, 0.4716], ["N", 0.3333, 0.5, 0.4716], ["N", 0.5, 0.8333, 0.4716], ["N", 0.5, 0.3333, 0.4716], ["N", 0.6667, 0.6667, 0.4716], ["N", 0.8333, 1.0, 0.4716], ["N", 0.6667, 0.1667, 0.4716], ["N", 0.8333, 0.5, 0.4716], ["N", 0.0, 0.8333, 0.4716], ["N", 1.0, 0.3333, 0.4716], ["Ga", 0.1667, 0.6667, 0.4301], ["Ga", 0.3333, 1.0, 0.4301], ["Ga", 0.1667, 0.1667, 0.4301], ["Ga", 0.3333, 0.5, 0.4301], ["Ga", 0.5, 0.8333, 0.4301], ["Ga", 0.5, 0.3333, 0.4301], ["Ga", 0.6667, 0.6667, 0.4301], ["Ga", 0.8333, 1.0, 0.4301], ["Ga", 0.6667, 0.1667, 0.4301], ["Ga", 0.8333, 0.5, 0.4301], ["Ga", 0.0, 0.8333, 0.4301], ["Ga", 1.0, 0.3333, 0.4301], ["N", 0.0, 0.5, 0.4165], ["N", 0.1667, 0.8333, 0.4165], ["N", 0.0, 0.0, 0.4165], ["N", 0.1667, 0.3333, 0.4165], ["N", 0.3333, 0.6667, 0.4165], ["N", 0.3333, 0.1667, 0.4165], ["N", 0.5, 0.5, 0.4165], ["N", 0.6667, 0.8333, 0.4165], ["N", 0.5, 0.0, 0.4165], ["N", 0.6667, 0.3333, 0.4165], ["N", 0.8333, 0.6667, 0.4165], ["N", 0.8333, 0.1667, 0.4165], ["Ga", 0.0, 0.5, 0.375], ["Ga", 0.1667, 0.8333, 0.375], ["Ga", 0.0, 0.0, 0.375], ["Ga", 0.1667, 0.3333, 0.375], ["Ga", 0.3333, 0.6667, 0.375], ["Ga", 0.3333, 0.1667, 0.375], ["Ga", 0.5, 0.5, 0.375], ["Ga", 0.6667, 0.8333, 0.375], ["Ga", 0.5, 0.0, 0.375], ["Ga", 0.6667, 0.3333, 0.375], ["Ga", 0.8333, 0.6667, 0.375], ["Ga", 0.8333, 0.1667, 0.375], ["N", 0.1667, 0.6667, 0.3614], ["N", 0.3333, 1.0, 0.3614], ["N", 0.1667, 0.1667, 0.3614], ["N", 0.3333, 0.5, 0.3614], ["N", 0.5, 0.8333, 0.3614], ["N", 0.5, 0.3333, 0.3614], ["N", 0.6667, 0.6667, 0.3614], ["N", 0.8333, 1.0, 0.3614], ["N", 0.6667, 0.1667, 0.3614], ["N", 0.8333, 0.5, 0.3614], ["N", 0.0, 0.8333, 0.3614], ["N", 1.0, 0.3333, 0.3614], ["H", 0.3333, 1.0, 0.3398], ["H", 0.1667, 0.1667, 0.3398], ["H", 0.3333, 0.5, 0.3398], ["H", 0.5, 0.8333, 0.3398], ["H", 0.6667, 0.6667, 0.3398], ["H", 0.6667, 0.1667, 0.3398], ["H", 0.8333, 0.5, 0.3398], ["H", 0.0, 0.8333, 0.3398], ["H", 1.0, 0.3333, 0.3398], ["Ga", 0.9971, 0.4974, 0.0011], ["Ga", 0.1656, 0.8289, 0.0009], ["Ga", 0.0066, 0.996, 0.9989], ["Ga", 0.173, 0.3323, 0.9997], ["Ga", 0.3315, 0.6683, 0.0003], ["Ga", 0.3485, 0.1684, 0.9951], ["Ga", 0.4996, 0.5041, 0.9998], ["Ga", 0.668, 0.836, 0.9989], ["Ga", 0.5039, 0.019, 0.9995], ["Ga", 0.6529, 0.3137, 0.9997], ["Ga", 0.8258, 0.6592, 0.9999], ["Ga", 0.8405, 0.166, 0.0082], ["N", 0.164, 0.6626, 0.0151], ["N", 0.3288, 0.9982, 0.0136], ["N", 0.1703, 0.1645, 0.0125], ["N", 0.3347, 0.5029, 0.014], ["N", 0.502, 0.8428, 0.0108], ["N", 0.4994, 0.339, 0.0129], ["N", 0.6642, 0.6698, 0.014], ["N", 0.8385, 0.9973, 0.0129], ["N", 0.6773, 0.1655, 0.0168], ["N", 0.8236, 0.4891, 0.0123], ["N", 0.995, 0.8248, 0.0132], ["N", 0.006, 0.3341, 0.0137], ["Ga", 0.1669, 0.6668, 0.0556], ["Ga", 0.3323, 0.0007, 0.0546], ["Ga", 0.1681, 0.1662, 0.0538], ["Ga", 0.3339, 0.5004, 0.055], ["Ga", 0.5003, 0.8352, 0.0539], ["Ga", 0.4986, 0.3336, 0.0543], ["Ga", 0.6659, 0.6665, 0.055], ["Ga", 0.8342, 0.9973, 0.0556], ["Ga", 0.6664, 0.1667, 0.057], ["Ga", 0.8313, 0.4982, 0.0544], ["Ga", 0.9995, 0.8321, 0.0547], ["Ga", 0.0031, 0.3355, 0.0559], ["N", 0.0, 0.5, 0.0687], ["N", 0.1667, 0.8333, 0.0687], ["N", 0.0, 0.0, 0.0687], ["N", 0.1667, 0.3333, 0.0687], ["N", 0.3333, 0.6667, 0.0687], ["N", 0.3333, 0.1667, 0.0687], ["N", 0.5, 0.5, 0.0687], ["N", 0.6667, 0.8333, 0.0687], ["N", 0.5, 0.0, 0.0687], ["N", 0.6667, 0.3333, 0.0687], ["N", 0.8333, 0.6667, 0.0687], ["N", 0.8333, 0.1667, 0.0687], ["Ga", 0.0, 0.5, 0.1102], ["Ga", 0.1667, 0.8333, 0.1102], ["Ga", 0.0, 0.0, 0.1102], ["Ga", 0.1667, 0.3333, 0.1102], ["Ga", 0.3333, 0.6667, 0.1102], ["Ga", 0.3333, 0.1667, 0.1102], ["Ga", 0.5, 0.5, 0.1102], ["Ga", 0.6667, 0.8333, 0.1102], ["Ga", 0.5, 0.0, 0.1102], ["Ga", 0.6667, 0.3333, 0.1102], ["Ga", 0.8333, 0.6667, 0.1102], ["Ga", 0.8333, 0.1667, 0.1102], ["N", 0.1667, 0.6667, 0.1238], ["N", 0.3333, 1.0, 0.1238], ["N", 0.1667, 0.1667, 0.1238], ["N", 0.3333, 0.5, 0.1238], ["N", 0.5, 0.8333, 0.1238], ["N", 0.5, 0.3333, 0.1238], ["N", 0.6667, 0.6667, 0.1238], ["N", 0.8333, 1.0, 0.1238], ["N", 0.6667, 0.1667, 0.1238], ["N", 0.8333, 0.5, 0.1238], ["N", 0.0, 0.8333, 0.1238], ["N", 1.0, 0.3333, 0.1238], ["Ga", 0.1667, 0.6667, 0.1654], ["Ga", 0.3333, 1.0, 0.1654], ["Ga", 0.1667, 0.1667, 0.1654], ["Ga", 0.3333, 0.5, 0.1654], ["Ga", 0.5, 0.8333, 0.1654], ["Ga", 0.5, 0.3333, 0.1654], ["Ga", 0.6667, 0.6667, 0.1654], ["Ga", 0.8333, 1.0, 0.1654], ["Ga", 0.6667, 0.1667, 0.1654], ["Ga", 0.8333, 0.5, 0.1654], ["Ga", 0.0, 0.8333, 0.1654], ["Ga", 1.0, 0.3333, 0.1654], ["N", 0.0, 0.5, 0.1789], ["N", 0.1667, 0.8333, 0.1789], ["N", 0.0, 0.0, 0.1789], ["N", 0.1667, 0.3333, 0.1789], ["N", 0.3333, 0.6667, 0.1789], ["N", 0.3333, 0.1667, 0.1789], ["N", 0.5, 0.5, 0.1789], ["N", 0.6667, 0.8333, 0.1789], ["N", 0.5, 0.0, 0.1789], ["N", 0.6667, 0.3333, 0.1789], ["N", 0.8333, 0.6667, 0.1789], ["N", 0.8333, 0.1667, 0.1789], ["Ga", 0.0, 0.5, 0.2205], ["Ga", 0.1667, 0.8333, 0.2205], ["Ga", 0.0, 0.0, 0.2205], ["Ga", 0.1667, 0.3333, 0.2205], ["Ga", 0.3333, 0.6667, 0.2205], ["Ga", 0.3333, 0.1667, 0.2205], ["Ga", 0.5, 0.5, 0.2205], ["Ga", 0.6667, 0.8333, 0.2205], ["Ga", 0.5, 0.0, 0.2205], ["Ga", 0.6667, 0.3333, 0.2205], ["Ga", 0.8333, 0.6667, 0.2205], ["Ga", 0.8333, 0.1667, 0.2205], ["N", 0.1667, 0.6667, 0.2341], ["N", 0.3333, 1.0, 0.2341], ["N", 0.1667, 0.1667, 0.2341], ["N", 0.3333, 0.5, 0.2341], ["N", 0.5, 0.8333, 0.2341], ["N", 0.5, 0.3333, 0.2341], ["N", 0.6667, 0.6667, 0.2341], ["N", 0.8333, 1.0, 0.2341], ["N", 0.6667, 0.1667, 0.2341], ["N", 0.8333, 0.5, 0.2341], ["N", 0.0, 0.8333, 0.2341], ["N", 1.0, 0.3333, 0.2341], ["H", 0.3333, 1.0, 0.2557], ["H", 0.1667, 0.1667, 0.2557], ["H", 0.3333, 0.5, 0.2557], ["H", 0.5, 0.8333, 0.2557], ["H", 0.6667, 0.6667, 0.2557], ["H", 0.6667, 0.1667, 0.2557], ["H", 0.8333, 0.5, 0.2557], ["H", 0.0, 0.8333, 0.2557], ["H", 1.0, 0.3333, 0.2557], ["O", 0.7708, 0.6885, 0.9073], ["O", 0.4689, 0.7764, 0.7743], ["O", 0.6025, 0.4651, 0.8161], ["Sc", 0.8559, 0.8214, 0.7809], ["Ta", 0.4505, 0.5784, 0.7633], ["Ta", 0.325, 0.6442, 0.6712], ["O", 0.5884, 0.9146, 0.877], ["O", 0.9071, 0.4443, 0.8258], ["Ta", 0.9975, 0.653, 0.82], ["Ta", 0.569, 0.109, 0.8008], ["Ta", 0.1696, 0.1921, 0.6518], ["O", 0.1486, 0.1713, 0.7305], ["O", 0.3068, 0.6471, 0.9617], ["O", 0.1918, 0.5317, 0.9157], ["O", 0.313, 0.113, 0.6399], ["O", 0.8762, 0.4402, 0.8874], ["O", 0.2355, 0.9959, 0.9093], ["O", 0.1695, 0.4772, 0.684], ["O", 0.8447, 0.9282, 0.8158], ["Ta", 0.3277, 0.9575, 0.6584], ["Ta", 0.6665, 0.4768, 0.7764], ["O", 0.4164, 0.9313, 0.8071], ["O", 0.8347, 0.1903, 0.6345], ["Ta", 0.1573, 0.0093, 0.7274], ["Ta", 0.7219, 0.9697, 0.8436], ["Ta", 0.6708, 0.6979, 0.6567], ["O", 0.9332, 0.6302, 0.6888], ["O", 0.3701, 0.3107, 0.854], ["O", 0.6589, 0.2717, 0.7195], ["O", 0.0109, 0.9738, 0.96], ["O", 0.6911, 0.8373, 0.9594], ["O", 0.7152, 0.0864, 0.8097], ["Ta", 0.8625, 0.6137, 0.8835], ["Ta", 0.1859, 0.8325, 0.8871], ["Ta", 0.3123, 0.486, 0.9356], ["O", 0.1176, 0.312, 0.6317], ["O", 0.6237, 0.2878, 0.7805], ["O", 0.8263, 0.6921, 0.6345], ["Ta", 0.5212, 0.0944, 0.7221], ["O", 0.1863, 0.3527, 0.9611], ["Sc", 0.1973, 0.2774, 0.8751], ["O", 0.0605, 0.6665, 0.8602], ["O", 0.0169, 0.8488, 0.8785], ["O", 0.3355, 0.3167, 0.6251], ["O", 0.8617, 0.616, 0.7893], ["O", 0.0058, 0.4825, 0.6341], ["O", 0.5682, 0.8188, 0.8263], ["O", 0.5304, 0.1668, 0.9749], ["O", 0.6627, 0.8242, 0.633], ["O", 0.0337, 0.016, 0.6358], ["O", 0.4932, 0.6754, 0.9141], ["Ta", 0.9245, 0.3565, 0.8586], ["O", 0.6314, 0.4579, 0.6806], ["O", 0.0333, 0.68, 0.9129], ["O", 0.582, 0.9686, 0.7108], ["O", 0.9931, 0.3187, 0.7329], ["O", 0.5378, 0.7071, 0.7308], ["O", 0.663, 0.4568, 0.8786], ["O", 0.3059, 0.794, 0.9134], ["Ta", 0.3724, 0.7315, 0.8147], ["O", 0.3533, 0.6532, 0.8542], ["O", 0.5552, 0.1983, 0.8354], ["O", 0.4924, 0.6471, 0.6765], ["O", 0.4476, 0.1046, 0.6844], ["O", 0.0956, 0.1532, 0.9087], ["Ta", 0.1409, 0.3347, 0.7173], ["O", 0.0372, 0.8479, 0.8148], ["O", 0.5955, 0.2846, 0.6324], ["O", 0.8106, 0.7978, 0.682], ["Ta", 0.6079, 0.8874, 0.7462], ["O", 0.3167, 0.6439, 0.6331], ["O", 0.0969, 0.3753, 0.8614], ["O", 0.3129, 0.801, 0.6822], ["O", 0.5659, 0.0428, 0.7595], ["O", 0.8069, 0.1644, 0.8587], ["Ta", 0.5484, 0.3578, 0.8482], ["O", 0.4823, 0.4231, 0.761], ["O", 0.3538, 0.5604, 0.7986], ["O", 0.4539, 0.963, 0.633], ["O", 0.7708, 0.6345, 0.9624], ["O", 0.4937, 0.5331, 0.9592], ["O", 0.3213, 0.2814, 0.6793], ["O", 0.1538, 0.8322, 0.6369], ["O", 0.7622, 0.5203, 0.7386], ["Ta", 0.4237, 0.7612, 0.887], ["O", 0.334, 0.389, 0.907], ["O", 0.8421, 0.6568, 0.8459], ["O", 0.0192, 0.8849, 0.75], ["O", 0.7825, 0.932, 0.7566], ["Ta", 0.9656, 0.3303, 0.6572], ["O", 0.8232, 0.9186, 0.868], ["O", 0.3015, 0.1856, 0.9582], ["Ta", 0.1567, 0.0729, 0.9344], ["Ta", 0.6633, 0.6814, 0.9395], ["O", 0.1751, 0.6806, 0.8085], ["O", 0.1752, 0.8065, 0.9628], ["Ta", 0.9741, 0.9254, 0.8458], ["O", 0.0006, 0.503, 0.9623], ["O", 0.048, 0.2158, 0.6795], ["O", 0.3358, 0.0449, 0.738], ["O", 0.6553, 0.6603, 0.7761], ["O", 0.1042, 0.1059, 0.848], ["O", 0.5548, 0.5145, 0.6341], ["O", 0.3297, 0.8692, 0.863], ["Sc", 0.9801, 0.7956, 0.6648], ["Ta", 0.484, 0.3317, 0.6538], ["O", 0.289, 0.4785, 0.7383], ["Ta", 0.7819, 0.4669, 0.7024], ["Ta", 0.1421, 0.6469, 0.9417], ["O", 0.8595, 0.3591, 0.6842], ["O", 0.145, 0.9556, 0.6884]]}, "structure_after_r2scan": {"lattice_angstrom": [[9.567, 5.524, 0.0], [-9.567, 5.524, 0.0], [0.0, 0.0, 47.119]], "sites_fractional": [["Ga", 0.001, 0.4992, 0.5957], ["Ga", 0.1648, 0.8341, 0.5963], ["Ga", 0.0011, 0.9999, 0.5964], ["Ga", 0.1661, 0.3347, 0.5933], ["Ga", 0.3321, 0.6673, 0.5937], ["Ga", 0.3335, 0.1703, 0.5965], ["Ga", 0.4969, 0.4968, 0.5947], ["Ga", 0.6653, 0.833, 0.5943], ["Ga", 0.4976, 0.9987, 0.5942], ["Ga", 0.6621, 0.3291, 0.5954], ["Ga", 0.8293, 0.6671, 0.5956], ["Ga", 0.8338, 0.1684, 0.5965], ["N", 0.1649, 0.6684, 0.5821], ["N", 0.3307, 0.001, 0.5821], ["N", 0.1653, 0.1652, 0.5816], ["N", 0.3332, 0.5016, 0.5813], ["N", 0.4992, 0.8333, 0.5813], ["N", 0.4997, 0.3322, 0.5808], ["N", 0.6644, 0.6662, 0.5809], ["N", 0.8349, 0.0018, 0.5831], ["N", 0.6662, 0.1647, 0.5823], ["N", 0.8315, 0.4989, 0.5836], ["N", 0.9987, 0.8331, 0.5824], ["N", 0.9976, 0.3332, 0.5808], ["Ga", 0.166, 0.6672, 0.5405], ["Ga", 0.3325, 0.0004, 0.5407], ["Ga", 0.1668, 0.166, 0.5404], ["Ga", 0.3337, 0.5001, 0.5399], ["Ga", 0.5002, 0.8335, 0.54], ["Ga", 0.4996, 0.3328, 0.5401], ["Ga", 0.6665, 0.6665, 0.5401], ["Ga", 0.8344, 0.0009, 0.5409], ["Ga", 0.667, 0.1666, 0.5406], ["Ga", 0.8329, 0.4999, 0.5411], ["Ga", 0.0001, 0.8337, 0.5408], ["Ga", 0.9993, 0.3332, 0.5401], ["N", 0.0, 0.5, 0.5268], ["N", 0.1667, 0.8333, 0.5268], ["N", 0.0, 0.0, 0.5268], ["N", 0.1667, 0.3333, 0.5268], ["N", 0.3333, 0.6667, 0.5268], ["N", 0.3333, 0.1667, 0.5268], ["N", 0.5, 0.5, 0.5268], ["N", 0.6667, 0.8333, 0.5268], ["N", 0.5, 0.0, 0.5268], ["N", 0.6667, 0.3333, 0.5268], ["N", 0.8333, 0.6667, 0.5268], ["N", 0.8333, 0.1667, 0.5268], ["Ga", 0.0, 0.5, 0.4852], ["Ga", 0.1667, 0.8333, 0.4852], ["Ga", 0.0, 0.0, 0.4852], ["Ga", 0.1667, 0.3333, 0.4852], ["Ga", 0.3333, 0.6667, 0.4852], ["Ga", 0.3333, 0.1667, 0.4852], ["Ga", 0.5, 0.5, 0.4852], ["Ga", 0.6667, 0.8333, 0.4852], ["Ga", 0.5, 0.0, 0.4852], ["Ga", 0.6667, 0.3333, 0.4852], ["Ga", 0.8333, 0.6667, 0.4852], ["Ga", 0.8333, 0.1667, 0.4852], ["N", 0.1667, 0.6667, 0.4716], ["N", 0.3333, 1.0, 0.4716], ["N", 0.1667, 0.1667, 0.4716], ["N", 0.3333, 0.5, 0.4716], ["N", 0.5, 0.8333, 0.4716], ["N", 0.5, 0.3333, 0.4716], ["N", 0.6667, 0.6667, 0.4716], ["N", 0.8333, 1.0, 0.4716], ["N", 0.6667, 0.1667, 0.4716], ["N", 0.8333, 0.5, 0.4716], ["N", 0.0, 0.8333, 0.4716], ["N", 1.0, 0.3333, 0.4716], ["Ga", 0.1667, 0.6667, 0.4301], ["Ga", 0.3333, 1.0, 0.4301], ["Ga", 0.1667, 0.1667, 0.4301], ["Ga", 0.3333, 0.5, 0.4301], ["Ga", 0.5, 0.8333, 0.4301], ["Ga", 0.5, 0.3333, 0.4301], ["Ga", 0.6667, 0.6667, 0.4301], ["Ga", 0.8333, 1.0, 0.4301], ["Ga", 0.6667, 0.1667, 0.4301], ["Ga", 0.8333, 0.5, 0.4301], ["Ga", 0.0, 0.8333, 0.4301], ["Ga", 1.0, 0.3333, 0.4301], ["N", 0.0, 0.5, 0.4165], ["N", 0.1667, 0.8333, 0.4165], ["N", 0.0, 0.0, 0.4165], ["N", 0.1667, 0.3333, 0.4165], ["N", 0.3333, 0.6667, 0.4165], ["N", 0.3333, 0.1667, 0.4165], ["N", 0.5, 0.5, 0.4165], ["N", 0.6667, 0.8333, 0.4165], ["N", 0.5, 0.0, 0.4165], ["N", 0.6667, 0.3333, 0.4165], ["N", 0.8333, 0.6667, 0.4165], ["N", 0.8333, 0.1667, 0.4165], ["Ga", 0.0, 0.5, 0.375], ["Ga", 0.1667, 0.8333, 0.375], ["Ga", 0.0, 0.0, 0.375], ["Ga", 0.1667, 0.3333, 0.375], ["Ga", 0.3333, 0.6667, 0.375], ["Ga", 0.3333, 0.1667, 0.375], ["Ga", 0.5, 0.5, 0.375], ["Ga", 0.6667, 0.8333, 0.375], ["Ga", 0.5, 0.0, 0.375], ["Ga", 0.6667, 0.3333, 0.375], ["Ga", 0.8333, 0.6667, 0.375], ["Ga", 0.8333, 0.1667, 0.375], ["N", 0.1667, 0.6667, 0.3614], ["N", 0.3333, 1.0, 0.3614], ["N", 0.1667, 0.1667, 0.3614], ["N", 0.3333, 0.5, 0.3614], ["N", 0.5, 0.8333, 0.3614], ["N", 0.5, 0.3333, 0.3614], ["N", 0.6667, 0.6667, 0.3614], ["N", 0.8333, 1.0, 0.3614], ["N", 0.6667, 0.1667, 0.3614], ["N", 0.8333, 0.5, 0.3614], ["N", 0.0, 0.8333, 0.3614], ["N", 1.0, 0.3333, 0.3614], ["H", 0.3333, 1.0, 0.3398], ["H", 0.1667, 0.1667, 0.3398], ["H", 0.3333, 0.5, 0.3398], ["H", 0.5, 0.8333, 0.3398], ["H", 0.6667, 0.6667, 0.3398], ["H", 0.6667, 0.1667, 0.3398], ["H", 0.8333, 0.5, 0.3398], ["H", 0.0, 0.8333, 0.3398], ["H", 1.0, 0.3333, 0.3398], ["Ga", 0.9984, 0.4992, 0.0012], ["Ga", 0.1678, 0.8303, 0.0009], ["Ga", 0.0088, 0.998, 0.9989], ["Ga", 0.1755, 0.3342, 0.9996], ["Ga", 0.333, 0.6695, 0.0003], ["Ga", 0.3503, 0.1701, 0.9956], ["Ga", 0.5017, 0.5066, 0.9996], ["Ga", 0.6699, 0.8375, 0.9988], ["Ga", 0.5048, 0.0197, 0.9994], ["Ga", 0.654, 0.315, 0.9995], ["Ga", 0.8271, 0.6609, 0.9996], ["Ga", 0.8416, 0.1674, 0.0078], ["N", 0.1656, 0.6636, 0.0151], ["N", 0.3303, 0.9995, 0.0139], ["N", 0.1719, 0.1663, 0.0128], ["N", 0.3368, 0.5047, 0.014], ["N", 0.5037, 0.8438, 0.0109], ["N", 0.5015, 0.3413, 0.013], ["N", 0.6661, 0.6716, 0.014], ["N", 0.8402, 0.9988, 0.0128], ["N", 0.6786, 0.1668, 0.0168], ["N", 0.8249, 0.4908, 0.0122], ["N", 0.9969, 0.8263, 0.013], ["N", 0.0076, 0.3357, 0.0135], ["Ga", 0.1671, 0.667, 0.0556], ["Ga", 0.3324, 0.0008, 0.0547], ["Ga", 0.1681, 0.1665, 0.0538], ["Ga", 0.3342, 0.5006, 0.0549], ["Ga", 0.5006, 0.8355, 0.0538], ["Ga", 0.4988, 0.334, 0.0543], ["Ga", 0.666, 0.6666, 0.0549], ["Ga", 0.8343, 0.9976, 0.0554], ["Ga", 0.6665, 0.1668, 0.0569], ["Ga", 0.8312, 0.4984, 0.0543], ["Ga", 0.9996, 0.8321, 0.0545], ["Ga", 0.0033, 0.3357, 0.0557], ["N", 0.0, 0.5, 0.0687], ["N", 0.1667, 0.8333, 0.0687], ["N", 0.0, 0.0, 0.0687], ["N", 0.1667, 0.3333, 0.0687], ["N", 0.3333, 0.6667, 0.0687], ["N", 0.3333, 0.1667, 0.0687], ["N", 0.5, 0.5, 0.0687], ["N", 0.6667, 0.8333, 0.0687], ["N", 0.5, 0.0, 0.0687], ["N", 0.6667, 0.3333, 0.0687], ["N", 0.8333, 0.6667, 0.0687], ["N", 0.8333, 0.1667, 0.0687], ["Ga", 0.0, 0.5, 0.1102], ["Ga", 0.1667, 0.8333, 0.1102], ["Ga", 0.0, 0.0, 0.1102], ["Ga", 0.1667, 0.3333, 0.1102], ["Ga", 0.3333, 0.6667, 0.1102], ["Ga", 0.3333, 0.1667, 0.1102], ["Ga", 0.5, 0.5, 0.1102], ["Ga", 0.6667, 0.8333, 0.1102], ["Ga", 0.5, 0.0, 0.1102], ["Ga", 0.6667, 0.3333, 0.1102], ["Ga", 0.8333, 0.6667, 0.1102], ["Ga", 0.8333, 0.1667, 0.1102], ["N", 0.1667, 0.6667, 0.1238], ["N", 0.3333, 1.0, 0.1238], ["N", 0.1667, 0.1667, 0.1238], ["N", 0.3333, 0.5, 0.1238], ["N", 0.5, 0.8333, 0.1238], ["N", 0.5, 0.3333, 0.1238], ["N", 0.6667, 0.6667, 0.1238], ["N", 0.8333, 1.0, 0.1238], ["N", 0.6667, 0.1667, 0.1238], ["N", 0.8333, 0.5, 0.1238], ["N", 0.0, 0.8333, 0.1238], ["N", 1.0, 0.3333, 0.1238], ["Ga", 0.1667, 0.6667, 0.1654], ["Ga", 0.3333, 1.0, 0.1654], ["Ga", 0.1667, 0.1667, 0.1654], ["Ga", 0.3333, 0.5, 0.1654], ["Ga", 0.5, 0.8333, 0.1654], ["Ga", 0.5, 0.3333, 0.1654], ["Ga", 0.6667, 0.6667, 0.1654], ["Ga", 0.8333, 1.0, 0.1654], ["Ga", 0.6667, 0.1667, 0.1654], ["Ga", 0.8333, 0.5, 0.1654], ["Ga", 0.0, 0.8333, 0.1654], ["Ga", 1.0, 0.3333, 0.1654], ["N", 0.0, 0.5, 0.1789], ["N", 0.1667, 0.8333, 0.1789], ["N", 0.0, 0.0, 0.1789], ["N", 0.1667, 0.3333, 0.1789], ["N", 0.3333, 0.6667, 0.1789], ["N", 0.3333, 0.1667, 0.1789], ["N", 0.5, 0.5, 0.1789], ["N", 0.6667, 0.8333, 0.1789], ["N", 0.5, 0.0, 0.1789], ["N", 0.6667, 0.3333, 0.1789], ["N", 0.8333, 0.6667, 0.1789], ["N", 0.8333, 0.1667, 0.1789], ["Ga", 0.0, 0.5, 0.2205], ["Ga", 0.1667, 0.8333, 0.2205], ["Ga", 0.0, 0.0, 0.2205], ["Ga", 0.1667, 0.3333, 0.2205], ["Ga", 0.3333, 0.6667, 0.2205], ["Ga", 0.3333, 0.1667, 0.2205], ["Ga", 0.5, 0.5, 0.2205], ["Ga", 0.6667, 0.8333, 0.2205], ["Ga", 0.5, 0.0, 0.2205], ["Ga", 0.6667, 0.3333, 0.2205], ["Ga", 0.8333, 0.6667, 0.2205], ["Ga", 0.8333, 0.1667, 0.2205], ["N", 0.1667, 0.6667, 0.2341], ["N", 0.3333, 1.0, 0.2341], ["N", 0.1667, 0.1667, 0.2341], ["N", 0.3333, 0.5, 0.2341], ["N", 0.5, 0.8333, 0.2341], ["N", 0.5, 0.3333, 0.2341], ["N", 0.6667, 0.6667, 0.2341], ["N", 0.8333, 1.0, 0.2341], ["N", 0.6667, 0.1667, 0.2341], ["N", 0.8333, 0.5, 0.2341], ["N", 0.0, 0.8333, 0.2341], ["N", 1.0, 0.3333, 0.2341], ["H", 0.3333, 1.0, 0.2557], ["H", 0.1667, 0.1667, 0.2557], ["H", 0.3333, 0.5, 0.2557], ["H", 0.5, 0.8333, 0.2557], ["H", 0.6667, 0.6667, 0.2557], ["H", 0.6667, 0.1667, 0.2557], ["H", 0.8333, 0.5, 0.2557], ["H", 0.0, 0.8333, 0.2557], ["H", 1.0, 0.3333, 0.2557], ["O", 0.7811, 0.6939, 0.9071], ["O", 0.5094, 0.8041, 0.7711], ["O", 0.6292, 0.4881, 0.8135], ["Sc", 0.889, 0.8475, 0.78], ["Ta", 0.4912, 0.6049, 0.7591], ["Ta", 0.333, 0.6507, 0.6708], ["O", 0.6151, 0.9322, 0.876], ["O", 0.9414, 0.4669, 0.8251], ["Ta", 0.0321, 0.6744, 0.8194], ["Ta", 0.5991, 0.13, 0.7988], ["Ta", 0.179, 0.1946, 0.6522], ["O", 0.1825, 0.191, 0.7312], ["O", 0.3117, 0.6508, 0.9618], ["O", 0.186, 0.5248, 0.9169], ["O", 0.3223, 0.1196, 0.639], ["O", 0.9023, 0.4609, 0.886], ["O", 0.2508, 0.007, 0.9116], ["O", 0.1786, 0.4819, 0.6828], ["O", 0.8758, 0.9504, 0.8154], ["Ta", 0.3369, 0.9621, 0.658], ["Ta", 0.7033, 0.5014, 0.7751], ["O", 0.4482, 0.9499, 0.8054], ["O", 0.8389, 0.1916, 0.6357], ["Ta", 0.1827, 0.0253, 0.7263], ["Ta", 0.7496, 0.9893, 0.8432], ["Ta", 0.678, 0.7019, 0.6574], ["O", 0.949, 0.6453, 0.6852], ["O", 0.3952, 0.3379, 0.8528], ["O", 0.6582, 0.2937, 0.7168], ["O", 0.0166, 0.9814, 0.96], ["O", 0.6952, 0.8404, 0.9593], ["O", 0.7425, 0.1068, 0.8089], ["Ta", 0.8825, 0.6319, 0.8829], ["Ta", 0.2059, 0.8498, 0.8883], ["Ta", 0.3178, 0.4921, 0.9354], ["O", 0.1193, 0.3084, 0.632], ["O", 0.6627, 0.3144, 0.7793], ["O", 0.8319, 0.699, 0.6342], ["Ta", 0.5416, 0.11, 0.7203], ["O", 0.195, 0.3573, 0.9612], ["Sc", 0.2193, 0.2898, 0.8749], ["O", 0.0917, 0.6907, 0.8596], ["O", 0.0324, 0.861, 0.8801], ["O", 0.3411, 0.3245, 0.6262], ["O", 0.8953, 0.6356, 0.7885], ["O", 0.011, 0.4816, 0.6344], ["O", 0.5988, 0.8377, 0.8245], ["O", 0.531, 0.1674, 0.9751], ["O", 0.6639, 0.8242, 0.6332], ["O", 0.04, 0.018, 0.6361], ["O", 0.499, 0.6847, 0.9132], ["Ta", 0.9536, 0.3768, 0.858], ["O", 0.6465, 0.4842, 0.6792], ["O", 0.0455, 0.6924, 0.9129], ["O", 0.6176, 0.9971, 0.7085], ["O", 0.0315, 0.3407, 0.7349], ["O", 0.5849, 0.7376, 0.7278], ["O", 0.6876, 0.4726, 0.8754], ["O", 0.3125, 0.7899, 0.913], ["Ta", 0.4075, 0.752, 0.8112], ["O", 0.3794, 0.6823, 0.8516], ["O", 0.5742, 0.2162, 0.8326], ["O", 0.4968, 0.6485, 0.6764], ["O", 0.4566, 0.1092, 0.6832], ["O", 0.108, 0.1657, 0.9086], ["Ta", 0.1707, 0.3508, 0.7168], ["O", 0.0684, 0.8684, 0.8141], ["O", 0.6065, 0.2956, 0.6333], ["O", 0.8209, 0.8114, 0.6813], ["Ta", 0.6484, 0.9167, 0.7435], ["O", 0.3218, 0.6499, 0.6327], ["O", 0.1254, 0.394, 0.8615], ["O", 0.3243, 0.8099, 0.6822], ["O", 0.5999, 0.0693, 0.7573], ["O", 0.8355, 0.1837, 0.858], ["Ta", 0.5702, 0.3775, 0.8454], ["O", 0.5225, 0.4507, 0.7575], ["O", 0.3894, 0.5841, 0.7941], ["O", 0.464, 0.9693, 0.6327], ["O", 0.7739, 0.6387, 0.9621], ["O", 0.4995, 0.5409, 0.9594], ["O", 0.3332, 0.2874, 0.6797], ["O", 0.1623, 0.8384, 0.6364], ["O", 0.801, 0.5432, 0.7368], ["Ta", 0.4447, 0.7835, 0.8852], ["O", 0.3496, 0.3968, 0.9077], ["O", 0.8727, 0.6826, 0.8449], ["O", 0.0465, 0.9009, 0.7489], ["O", 0.8215, 0.9627, 0.7555], ["Ta", 0.9741, 0.3322, 0.6578], ["O", 0.8471, 0.9335, 0.8672], ["O", 0.307, 0.193, 0.9589], ["Ta", 0.1637, 0.0829, 0.9347], ["Ta", 0.668, 0.6865, 0.9388], ["O", 0.2085, 0.7027, 0.8073], ["O", 0.1833, 0.8106, 0.963], ["Ta", 0.9982, 0.9362, 0.8455], ["O", 0.0038, 0.5096, 0.9625], ["O", 0.0621, 0.2214, 0.6806], ["O", 0.3566, 0.05, 0.7371], ["O", 0.6931, 0.6862, 0.7742], ["O", 0.1338, 0.1142, 0.8492], ["O", 0.5603, 0.5226, 0.6331], ["O", 0.3624, 0.9032, 0.8666], ["Sc", 0.9906, 0.8148, 0.6632], ["Ta", 0.4945, 0.3457, 0.6537], ["O", 0.3291, 0.5052, 0.7338], ["Ta", 0.8008, 0.4856, 0.7003], ["Ta", 0.1472, 0.6497, 0.9416], ["O", 0.8764, 0.3696, 0.6857], ["O", 0.1598, 0.973, 0.6868]]}, "definitions": "The barrier for holes is the channel's valence edge less the insulator's, and that for electrons is the insulator's conduction edge less the channel's. By our own rule, the glass's valence edge passes over one filled level for every 20 anions, which in oxides usually puts it 0.2 to 0.7 eV under the highest, and with nitrogen can put it further. Its conduction edge passes over up to as many empty levels that are spread over fewer than ten atoms.", "run_times": ["r²SCAN and HSE06 on the channel's crystal (4 atoms): 11 s on 16 vCPUs (Intel Xeon).", "melt, quench and vibrations of the glass with PET-MAD, 6 runs (102 atoms): 1,667 to 2,326 s each on 4 vCPUs (AMD EPYC).", "r²SCAN relaxation of the glass in the DFT code, 6 runs (102 atoms): 134 to 610 s each on 16 vCPUs (AMD EPYC, Intel Xeon).", "levels of the glass in the DFT code, once with HSE06 and twice with dielectric-dependent PBE0, 6 runs (102 atoms): 219 to 523 s each on 16 vCPUs (AMD EPYC, Intel Xeon).", "melt and quench of the insulator on the channel with PET-MAD, 10 runs (279 atoms): 696 to 2,383 s each on 16 vCPUs (AMD EPYC, Intel Xeon).", "r²SCAN relaxation of the stack in the DFT code, 10 runs (369 atoms): 390 to 768 s each on 16 vCPUs (AMD EPYC, Intel Xeon)."]}